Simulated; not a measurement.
{"formula": "CeSF", "space_group": "P4/nmm", "property": "band gap and magnetic moments under pressure", "method": {"name": "r²SCAN, from cells of slightly less and more volume with the shape and atoms relaxed, at 0 K", "program": "dft", "known_error": "In our tests of r²SCAN on nine mostly stiff crystals without moments, the gap's dE/d ln V was on average 1.0 eV from the measured one and its dE/dP 7 meV per GPa, though a soft crystal's error per GPa can be many times that, and those tests say nothing of a magnet's slopes."}, "notes": ["The remaining notes are on the crystal's structure and ground state.", "r²SCAN leaves the 4f electron of trivalent Ce at the Fermi level, which can make an insulator a metal. A partly filled 4f shell has several states in r²SCAN, and a calculation can end in one that is up to 0.1 eV per atom above the lowest.", "Beside the open 4f shell of trivalent Ce, Eu or Yb, the gap in r²SCAN usually opens at the 4f levels, and was 4 to 8 times too narrow in our tests on five oxides.", "r²SCAN can choose the wrong magnetic order, or give one to a crystal that really has none."], "caution": "Some of these results are doubtful; see the notes after them.", "values": {"gap_slope_with_pressure_meV_per_GPa": -66.4, "gap_slope_with_log_volume_eV": 6.6, "least_direct_gap_slope_with_log_volume_eV": 6.6, "log_moment_slope_with_log_volume": 0.09, "hydrostatic_bulk_modulus_GPa": 99.4}, "structure": {"origin_choice": 2, "cell": {"a": 3.993, "c": 6.96}, "sites": [["Ce", "2c", 0.25, 0.25, 0.2303], ["S", "2c", 0.25, 0.25, 0.6501], ["F", "2a", 0.75, 0.25, 0]], "relaxed_in": "r²SCAN", "starting_structure": "a measured one from the Crystallography Open Database"}, "ground_state": {"method": "r²SCAN", "program": "dft", "energy_above_hull_meV_per_atom": 0, "band_gap_eV": 0.15, "magnetic_order": "ferromagnetic", "kind_of_order_is_decided_in_this_method": false}, "notes_on_the_results": {"notes": ["With 1% less and more volume (steps of 0.01 in ln V), and the shape and atoms relaxed, in the same magnetic order, the pressure changes by +1.01 and −0.98 GPa, which is a bulk modulus of 99.4 GPa. Each 1% of volume changes a by 0.32% and c by 0.37%.", "The r²SCAN gap changes by −66 meV when squeezed and by +66 meV when stretched, so dE/d ln V is 6.60 eV and dE/dP is −66.4 meV per GPa.", "The gap stays direct, so the least direct gap has nearly the same slope.", "The integral of the spin density's size, which is 0.36 μB per atom, changes by −0.09% when squeezed and by +0.08% when stretched, so d ln m/d ln V is 0.09. The net moment doesn't change.", "Its elastic constants didn't settle whether the structure is mechanically stable, and these results are for it with its symmetry kept.", "The remaining notes are on the crystal's structure and ground state.", "The magnetic order is undecided, since the lowest states are too close to rank with confidence.", "The gap depends on the order: in r²SCAN and on the same k-points, another state, with opposed spins and no net moment, has a gap that is 0.11 eV wider.", "A distortion to a lower symmetry strains the crystal by up to 0.3%, which is averaged out in the structure that is given."]}, "run_times": {"this_property": ["r²SCAN relaxation in a fixed cell, 8 runs (6 atoms, 392 k-points, spin-polarised): from 48 s (3 steps) to 78 s (5 steps) on 16 vCPUs (AMD EPYC), summing to 8.4 min.", "r²SCAN single point with band energies, 2 runs (6 atoms, 392 k-points, spin-polarised): 51 s (bands at 187 k-points) and 59 s (bands at 335 k-points) on 16 vCPUs (AMD EPYC).", "Together these used 2.7 vCPU-hours."]}}